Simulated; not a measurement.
{"formula": "PtCOCl2", "space_group": "P4_2/m", "property": "refractive index and optical absorption", "method": {"name": "r²SCAN+rVV10 by independent particles, moved to HSE06's gap, without excitons, local fields, phonons or spin–orbit coupling", "program": "dft", "known_error": "In our tests on three crystals of molecules or rare-gas atoms the refractive index was 6 to 9% too high, partly because their relaxed cells are denser than the measured ones."}, "notes": ["If p, d or f levels of Pt form a band edge, spin–orbit coupling mixes them, which can brighten a weak or forbidden transition, though not one that parity forbids, and can shrink the spread between polarisations.", "If this gap lies between the filled and the empty d levels of Pt, excitations within that shell can absorb light far below it.", "The onsets rest on HSE06's gap, which is too narrow in such crystals, and leave out excitons, which lower a real edge and so take back much of that error, or reverse it. In our two tests, that gap lay 0.3 and 0.4 eV above the measured edge of absorption."], "caution": "The crystal's structure or ground state is in some doubt; see the notes after the results.", "structure": {"cell": {"a": 10.65, "c": 3.667}, "sites": [["Pt", "4j", 0.1151, 0.3815, 0], ["C", "4j", 0.1234, 0.2112, 0], ["O", "4j", 0.1304, 0.1044, 0], ["Cl", "4j", 0.1063, 0.6037, 0], ["Cl", "4j", 0.3278, 0.3893, 0]], "relaxed_in": "r²SCAN+rVV10", "starting_structure": "a calculated one from the Materials Cloud three-dimensional crystals database, as copied in the data set Massive Atomic Diversity"}, "values": {"refractive_index_at_long_wavelengths": 2.03, "electronic_permittivity": 4.1, "refractive_index_at_589_nm": 2.11, "refractive_index_at_589_nm_by_polarisation": {"across c": 2.24, "along c": 1.82}, "birefringence_at_long_wavelengths": 0.387, "birefringence_at_589_nm": 0.419, "abbe_number": 16, "onset_of_direct_absorption_at_1_per_μm_eV": 3.45, "onset_above_band_gap_eV": 0.63, "onset_of_direct_absorption_at_10_per_μm_eV": 3.89, "direct_absorption_at_589_nm_per_μm": 0, "efficiency_of_an_ideal_solar_cell_0.5_μm_thick_by_direct_absorption_percent": 2.2}, "ground_state": {"method": "r²SCAN+rVV10", "program": "dft", "energy_above_hull_meV_per_atom": 88, "magnetic_order": "none"}, "notes_on_the_results": {"notes": ["Every transition is moved up by 1.04 eV, which makes the least direct gap 2.82 eV, as in HSE06. That is also its band gap.", "The transition across r²SCAN+rVV10's least direct gap, at M, is forbidden or nearly so: its Kane energy 2|p|²/m is under 0.01 eV. No transition at that point up to 3.0 eV higher has a mean Kane energy of 1 eV.", "Direct absorption that is under 1 per μm, but can still matter in a thick piece, begins at the least direct gap of 2.82 eV.", "Some polarisation reaches 1 per μm at 3.24 eV, and at 3.46 eV all of them do, a spread of 0.22 eV. By axis, it is first reached at 3.46 eV across c and 3.24 eV along c.", "Up to 10 eV, the mean ε₂, smoothed, has 5 peaks, of which the lowest in energy and the most prominent are 4.2 at 4.3 eV, 9.1 at 6.2 eV, 5.8 at 8.0 eV and 2.5 at 9.2 eV.", "Sunlight (AM1.5G) offers 2.9 mA/cm² above the band gap of 2.82 eV, of which a film 500 nm thick on a mirror, with no reflection at its front, absorbs 1.0. With only the radiative loss of a perfect absorber with that gap, a film's efficiency would be 2.2%.", "The remaining notes are on the crystal's structure and ground state.", "In our tests on crystals of molecules, so narrow a gap in r²SCAN+rVV10 was typically 25 to 40% narrower than HSE06's."]}, "run_times": {"this_property": ["HSE06 single point with band energies (20 atoms, 32 k-points, bands at 1 k-point): 89 s on 16 vCPUs (AMD EPYC).", "r²SCAN+rVV10 single point with independent-particle optics, 2 runs (20 atoms, 40 k-points): 45 s (1 k-point for the optics, 53 empty bands) and 7.3 min (100 empty bands) on 4 vCPUs (AMD EPYC).", "Together these used 56 vCPU-minutes."]}}